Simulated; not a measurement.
{"formula": "Ba2GaSe4", "space_group": "P2_1/c", "property": "the band gap in LAK, TASK, mTASK or HLE17, semilocal stand-ins for a hybrid", "method": {"name": "a meta-GGA made for gaps, starting from the crystal as relaxed in r²SCAN+rVV10", "program": "VASP 6.6.1", "settings": {"functional": "mTASK"}, "run_in": "mTASK", "in_general": "Each meta-GGA is self-consistent on the ground state's structure and magnetic order, without spin–orbit coupling. Against measured gaps, our mean signed errors for s–p semiconductors and for insulators over 4.5 eV were: TASK +0.1 and −0.5 eV, mTASK +0.4 and +0.5, LAK −0.2 and −2.4, HLE17 −0.3 and −1.7, and r²SCAN −0.6 and −2.5. All were low for oxides with empty d shells, and TASK averaged −0.7 in oxides and fluorides. VASP gives the levels, and our own scripts find the band edges. Any check in GPAW calls Libxc through a wrapper of our own for LAK and HLE17, and makes some of its PAW files afresh."}, "values": {"band_gap_in_mTASK_in_eV": 2.14, "excess_of_the_least_direct_gap_over_the_band_gap_in_mTASK_in_eV": 0}, "structure": {"cell": {"a": 13.229, "b": 6.438, "c": 20.62, "beta": 104.36}, "sites": [["Ba", "4e", 0.0264, 0.2316, 0.1873], ["Ba", "4e", 0.1188, 0.2373, 0.4621], ["Ba", "4e", 0.3534, 0.7437, 0.451], ["Ba", "4e", 0.3929, 0.2353, 0.2839], ["Ga", "4e", 0.1964, 0.6826, 0.6], ["Ga", "4e", 0.3858, 0.1767, 0.5982], ["Se", "4e", 0.0809, 0.7264, 0.1653], ["Se", "4e", 0.1092, 0.7355, 0.4823], ["Se", "4e", 0.1868, 0.049, 0.3255], ["Se", "4e", 0.1879, 0.0795, 0.8248], ["Se", "4e", 0.2289, 0.1893, 0.1261], ["Se", "4e", 0.3727, 0.6953, 0.1161], ["Se", "4e", 0.3844, 0.2461, 0.4852], ["Se", "4e", 0.4571, 0.7354, 0.3214]], "relaxed_in": "r²SCAN+rVV10", "starting_structure": "a calculated one from the Materials Project"}, "notes_on_the_results": {"notes": ["Band gap in mTASK, by VASP, on the structure that r²SCAN+rVV10 gave: 2.14 eV, direct, at the zone-boundary point k = (0, 0.5, 0). Here k is in the reciprocal axes of the conventional cell.", "Band gap in r²SCAN+rVV10 itself, by our DFT code in the ground state: 1.29 eV, direct, at the zone-boundary point k = (0, 0.5, 0)."]}, "run_times": {"this_calculation": ["VASP, mTASK ground state and band-edge search (56 atoms, 8 k-points): 5.2 h on 60 vCPUs (Intel Xeon)."]}}